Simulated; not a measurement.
{"formula": "Cs2CaMnI6", "space_group": "P-3m1", "property": "band gap", "method": {"name": "HSE06, without phonons or spin–orbit coupling, but for the values that name the coupling", "program": "dft", "known_error": "We have no test on such magnets, and in our tests on 44 magnetic insulators of 3d metals HSE06 missed the measured gap by 0.7 eV on average."}, "notes": ["Whether the gap is direct is judged in the zone of the magnetic cell, which is twice as large as the crystal's primitive cell and folds its bands.", "Excitations within a partly filled d shell can absorb light far below this gap.", "That is with the moments along c, and is only an estimate, since a magnet's band edges may be other states in the two methods.", "The remaining notes are on the crystal's structure and ground state.", "r²SCAN+U+rVV10 can choose the wrong magnetic order, or give one to a crystal that really has none."], "caution": "The crystal's structure or ground state is in some doubt; see the notes after the results.", "values": {"band_gap_eV": 3.78, "gap_type": "indirect", "least_direct_gap_eV": 3.82, "band_gap_with_spin_orbit_eV": 3.67, "sizes_of_the_largest_moments_within_atomic_spheres_μB": {"Mn": 4.63}}, "structure": {"cell": {"a": 8.252, "c": 7.152}, "sites": [["Cs", "2d", "1/3", "2/3", 0.255], ["Ca", "1a", 0, 0, 0], ["Mn", "1b", 0, 0, 0.5], ["I", "6i", 0.1686, 0.8314, 0.7343]], "relaxed_in": "r²SCAN+U+rVV10 (U = 1.7 eV on Mn)", "starting_structure": "a calculated one from the Alexandria database"}, "ground_state": {"method": "r²SCAN+U+rVV10", "program": "dft", "energy_above_hull_meV_per_atom": 13, "band_gap_eV": 3.22, "band_gap_with_spin_orbit_eV": 3.11, "magnetic_order": "antiferromagnetic"}, "notes_on_the_results": {"notes": ["The gap with spin–orbit coupling is HSE06's, less the 0.11 eV that the coupling takes from the gap in r²SCAN+U+rVV10 on this structure.", "The remaining notes are on the crystal's structure and ground state.", "The spins lie 7.2 Å or more apart and hardly couple, so they would be paramagnetic at all but the lowest temperatures.", "The ground state's band edges weren't searched for again with spin–orbit coupling, so its gap with that may be too wide."]}, "run_times": {"this_property": ["HSE06 single point with band energies (20 atoms, 12 k-points, bands at 5 k-points, spin-polarised): 1.7 min on 32 vCPUs (Intel Xeon)."]}}